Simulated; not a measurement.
{"property": "capture of carriers at a defect's level", "host": "4H-SiC", "formula": "SiC", "space_group": "P6_3mc", "defect": "an interstitial Fe", "symbol": "Fe_i", "level": "(+2/+1)", "method": "Every value is calculated by DFT, and not measured, in our plane-wave PAW DFT code. Each is under its method's name: the screened hybrid HSE06; DD-r²SCAN, which is r²SCAN with a share of 1/ε∞ = 0.151 of unscreened exact exchange; the middle-range hybrid HISS; or plain r²SCAN, whose gap is too narrow. The cell has 160 sites, on r²SCAN's lattice, with a shifted 2×2×2 k-mesh and smooth cutoffs centred on 390 eV (HSE06 and HISS) and 510 eV (DD-r²SCAN and r²SCAN). Each charge's start came from a search of many sites, shapes and spins in r²SCAN and HSE06. HSE06 relaxed those starts. To find two states that a downhill path joins, one charge's structure is then given the other charge and relaxed. Each method relaxed both states at those spins, and followed each along the line through the minima, with closed shells kept unpolarised. Lower electronic states were searched for at both minima's structures, and not at the other points. The points take a looser SCF tolerance than the default, which moved a test's energy by under 0.2 meV. Where the carrier leaves its orbital on the defect, the difference of the two curves is extended as a straight line. Levels have Kumagai and Oba's correction (Phys. Rev. B 89, 195205), and count from that method's own band edges. The ions beyond the cell are added, as a second vibration that a point charge displaces, to the relaxation energies, Huang–Rhys factors, light, barriers and cross-sections. Cross-sections follow Alkauskas, Yan and Van de Walle (Phys. Rev. B 90, 075202), on each method's anharmonic curves. All take HSE06's electron–phonon coupling with the bands within 26 meV of the edge, uncorrected for the cell's charge, and a point charge's Sommerfeld factor at HSE06's harmonic mean mass. That analysis is by our own code. There is no spin–orbit coupling, dispersion term, vibrational entropy or narrowing of the gap by vibrations.", "lab_check": {"result": "This kind missed most of the marks that were set before it was compared with measurements. Only its levels passed. The figures are HSE06's, mostly for Si, Ge and GaN, and no gate oxide or silicon nitride was checked.", "levels": "Passed in HSE06 and DD-r²SCAN, and missed in the other two. 55 of 57 were found, and missed by 0.13 eV on average (10% of the gap), and by up to 0.67. DD-r²SCAN's missed by 0.13, HISS's by 0.18 and r²SCAN's by 0.28. Differences within a host missed by 0.14 eV, which is 90% of their mean size, though those over 0.2 eV had the right sign in 93% of pairs. The only three in oxides (Ga₂O₃ and ZnO) were all about 0.4 eV too shallow (34 to 71% of their depth). HSE06's gaps of GaN and AlN are 8% too narrow, and the other hybrids' 5 to 16% too wide. Oxides' gaps may be further off.", "relaxation_energies": "Missed. 20 were too large by 0.17 eV on average (53% of the measured mean), as an offset and not a factor, and the other hybrids' were larger still. In GaN about 0.07 eV of that comes from how the measured ones are defined. Changes within a host were good to 28%, and those over 0.1 eV had the right sign in 96% of pairs. Ten phonon energies were 37% too low, largely as they leave out the ions beyond the cell.", "light": "Missed. All 16 energies were too low, by 0.45 eV on average (17%; DD-r²SCAN's missed by 12% and HISS's by 11%) and by up to 1.3 in ZnO, though changes over 0.2 eV within a host all had the right sign. Ten widths in GaN were within 11% on average, but their order was unreliable.", "cross_sections": "Missed badly. 30 of 44 got a value. The 16 that release under three times their relaxation energy were off by a median factor of 10, and by up to 10⁵. The other 14 were off by a median factor of about 6,000, and by up to 10¹⁰ or more, nearly all too low, as were all 7 at attractive centres.", "barriers": "Missed. The cross-sections' own had a value for only 11, which missed by 0.02 eV on average, or as much as their size. Of the 16 classical barriers on the curves, 8 were under 0.1 eV, and the rest were 0.12 to 2.3 eV. So a high barrier or a small cross-section here doesn't show that the real capture is slow."}, "known_error": "A random sample, of 69 levels of 25 defects, was repeated in HSE06 in a cell about twice as large, at one k-point. In gaps over 2 eV the levels moved by 0.3% of the gap on average, the relaxation energies by 1.5% of their mean and the barriers by 5% of theirs. In narrower gaps those were 1.3%, 7% and 27%, the last mostly in a few cases. Cross-sections typically moved under twofold, but at worst by over 10⁵ (in Ge). By the later, fuller set of those repeats, about one in nine distances between the minima, and one in seven Huang–Rhys factors, moved by 10% or more. Searching 26 crossings in all coordinates changed their barriers by about 20% of their mean, and lowered 5 by over 0.1 eV. In a small cell, VASP's HSE06 repeated 172 sums of the two relaxation energies to 0.3% of their mean in the wider gaps, and to 0.5% in the narrower. In one more it ended in another electronic state, and was 55% higher. A barrier that rests on an extended curve is rough. Searching 47 defects again, with three times the random moves, found a state that was over 0.1 eV lower at 5 of their 154 stable charges (3%), all in oxides.", "definitions": "Q is the mass-weighted distance along the straight line from the higher charge's minimum (x = 0) to the lower's (x = 1). A charge's relaxation energy is its energy at the other's structure above its own minimum. Its phonon energy is from the cell's curvature along Q about that minimum, and its Huang–Rhys factor counts the phonons in its relaxation. A barrier on the curves is the least classical energy at which the two states meet, with the carrier at its band's edge. Tunnelling or a crossing off the line can make a real activation energy far lower, and a repulsive centre's field adds to it. Marcus's is (released − λ)²/4λ, for the mean relaxation energy λ, where the two are within twofold. A capture is inverted if it releases more than the final charge's relaxation energy. Light's energies are vertical ones, between the level and that band's edge. They're given where they lie in the gap and both charges keep the carrier on the defect, and don't show that it glows. A width is at half height, for a Gaussian. It takes one vibration along the line for all those in the cell, and so is narrower than they would give wherever soft and stiff ones both take part. A cross-section is for direct capture by many phonons alone, into one final structure, and is the coefficient over √(3kT/m), with the density-of-states mass. It leaves out capture through excited or hydrogen-like states, other vibrations, Auger capture and light, so a real one can be far larger. The carrier is taken to be in its band, though many oxides trap holes by themselves. A host's atom between the sites, with an empty site beside it, has sometimes just swung aside by about 1 Å, with its bonds whole. A small v is a vacancy.", "notes_with_values_in_HSE06_unless_they_name_another_method": ["Some of these results are doubtful; see the notes after them."], "band_gap_eV": {"HSE06": 3.14, "DD-r²SCAN": 3.5, "HISS": 3.68, "r²SCAN": 2.61}, "level_above_valence_band_eV": {"HSE06": 0.31, "DD-r²SCAN": 0.37, "HISS": 0.5, "r²SCAN": 0.09}, "distance_between_the_minima_u½Å": {"HSE06": 1.09, "DD-r²SCAN": 1.03, "HISS": 1.01, "r²SCAN": 1.07}, "longest_move_of_an_atom_Å": {"HSE06": 0.09, "DD-r²SCAN": 0.09, "HISS": 0.09, "r²SCAN": 0.1}, "part_of_each_relaxation_energy_from_ions_beyond_the_cell_eV": 0.09, "states": [{"charge": 2, "net_spin_μB": 2, "structure_in_HSE06": "One Fe lies between the sites, with 6 C at 2.07 to 2.34 Å and 6 Si at 2.14 to 2.58 Å. Only an atom's twelve nearest neighbours are counted, and others may be as near as the last.", "relaxation_energy_eV": {"HSE06": 0.43, "DD-r²SCAN": 0.41, "HISS": 0.46, "r²SCAN": 0.36}, "phonon_energy_meV": {"HSE06": 50, "DD-r²SCAN": 52, "HISS": 57, "r²SCAN": 47}, "Huang_Rhys_factor": {"HSE06": 7.4, "DD-r²SCAN": 7.0, "HISS": 7.4, "r²SCAN": 6.7}}, {"charge": 1, "net_spin_μB": 3, "structure_in_HSE06": "One Fe lies between the sites, with 6 C at 2.09 to 2.36 Å and 6 Si at 2.16 to 2.48 Å. Only an atom's twelve nearest neighbours are counted, and others may be as near as the last.", "relaxation_energy_eV": {"HSE06": 0.44, "DD-r²SCAN": 0.42, "HISS": 0.46, "r²SCAN": 0.37}, "phonon_energy_meV": {"HSE06": 50, "DD-r²SCAN": 51, "HISS": 55, "r²SCAN": 45}, "Huang_Rhys_factor": {"HSE06": 7.8, "DD-r²SCAN": 7.2, "HISS": 7.5, "r²SCAN": 6.9}}], "electron_capture": {"reaction": "Fe_i(+2) + e⁻ → Fe_i(+1)", "centre": "attractive", "energy_released_eV": {"HSE06": 2.83, "DD-r²SCAN": 3.13, "HISS": 3.18, "r²SCAN": 2.51}, "barrier_on_the_curves_eV": {"HSE06": "over 2.5", "DD-r²SCAN": "over 2.5", "HISS": "over 2.5", "r²SCAN": "over 2.5"}, "Marcus's_barrier_eV": {"HSE06": "over 2.5", "DD-r²SCAN": "over 2.5", "HISS": "over 2.5", "r²SCAN": "over 2.5"}, "emitted_light_eV": {"HSE06": 2.39, "DD-r²SCAN": 2.71, "HISS": 2.72, "r²SCAN": 2.14}, "its_width_at_0_K_eV": {"HSE06": 0.39, "DD-r²SCAN": 0.39, "HISS": 0.41, "r²SCAN": 0.36}, "absorbed_light_that_frees_the_carrier_eV": {"HISS": 3.65}, "doubts_on_the_cross_section": "In HSE06 the capture releases over three times its relaxation energy, where one vibration gives far too little, and other routes usually take over. An attractive centre often captures much faster through its hydrogen-like states.", "direct_multiphonon_cross_section_at_300_K_cm²": {"HSE06": "under 1e-24", "DD-r²SCAN": "under 1e-24", "HISS": "under 1e-24", "r²SCAN": "under 1e-24"}, "in_HSE06": {"coupling_eV_per_u½Å": 0.095, "coupling_taken_at": "Fe_i(+2)", "Sommerfeld_factor_at_300_K": 19.0}}, "hole_capture": {"reaction": "Fe_i(+1) + h⁺ → Fe_i(+2)", "centre": "repulsive", "energy_released_eV": {"HSE06": 0.31, "DD-r²SCAN": 0.37, "HISS": 0.5, "r²SCAN": 0.09}, "barrier_rests_on_an_extended_curve_in": "HISS", "barrier_on_the_curves_eV": {"HSE06": 0.01, "DD-r²SCAN": 0.0, "HISS": 0.0, "r²SCAN": 0.05}, "Marcus's_barrier_eV": {"HSE06": 0.01, "DD-r²SCAN": 0.0, "HISS": 0.0, "r²SCAN": 0.05}, "absorbed_light_that_frees_the_carrier_eV": {"HSE06": 0.75, "DD-r²SCAN": 0.79, "HISS": 0.96, "r²SCAN": 0.46}, "direct_multiphonon_cross_section_at_300_K_cm²": {"HSE06": 6e-18, "DD-r²SCAN": 7e-18, "HISS": 6.7e-18, "r²SCAN": 1e-18}, "its_range_among_the_hybrids_in_decades": 0.1, "in_HSE06": {"coupling_eV_per_u½Å": 0.025, "coupling_taken_at": "Fe_i(+2)", "Sommerfeld_factor_at_300_K": 0.0028, "coefficient_at_300_K_cm³_per_s": 5.5e-11, "cross_section_cm²": {"150 K": 1.1e-18, "450 K": 1.2e-17}, "its_activation_energy_near_300_K_eV": 0.05}}, "agreement_between_methods": {"the_level_lies": {"in the gap's lower half": "HSE06, DD-r²SCAN, HISS and r²SCAN"}, "the_lower_barrier_on_the_curves_is": {"the hole's": "HSE06, DD-r²SCAN, HISS and r²SCAN"}, "the_electron's_capture_is": {"inverted": "HSE06, DD-r²SCAN, HISS and r²SCAN"}, "the_hole's_capture_is": {"not inverted": "HSE06, DD-r²SCAN and r²SCAN", "inverted": "HISS"}, "range_of_λ_among_the_hybrids_as_percent_of_its_mean": 11}, "atoms_in_HSE06": {"orbital_that_takes_the_carrier": "By Löwdin's projections at x = 0.5 and one k-point, which can make like atoms differ, it has 51% on Fe1 (mostly d), 8% on C4 (mostly p), 6% on C5 (mostly p) and 6% on C1 (mostly p), and 3% on the half of the atoms that is furthest from the defect.", "bonds_and_near_distances_that_change_most_Å_from_+2_to_+1": ["C4–Fe1 2.227 → 2.365", "C5–Fe1 2.239 → 2.362", "Si5–Fe1 2.580 → 2.481", "Si7–C1 1.922 → 1.861", "Si4–Fe1 2.541 → 2.480", "C2–Si6 1.917 → 1.861"], "columns": "atom | place at x = 0, in Å from the defect's middle | move to x = 1, in Å | moments at x = 0 and 1, in μB | Bader charges likewise", "nearest_atoms": ["Fe1 | 0.00 0.00 0.00 | 0.00 0.03 0.09 | 1.73 2.47 | 0.61 0.42", "C1 | 1.51 0.91 1.08 | 0.07 0.03 0.04 | 0.01 0.04 | -2.70 -2.77", "C2 | -1.51 0.91 1.08 | -0.06 0.02 0.03 | 0.02 0.04 | -2.70 -2.77", "C3 | 0.00 -1.79 1.10 | 0.00 0.00 0.01 | 0.06 0.04 | -2.74 -2.77", "Si1 | 0.01 -1.95 -0.89 | 0.00 0.06 0.00 | 0.02 0.03 | 2.79 2.75", "Si2 | -1.66 1.03 -0.90 | 0.00 -0.04 0.01 | 0.02 0.03 | 2.79 2.76", "Si3 | 1.67 1.03 -0.90 | 0.00 -0.04 0.01 | 0.02 0.03 | 2.79 2.75", "C4 | -1.51 -0.85 -1.40 | -0.04 -0.02 -0.05 | -0.02 0.03 | -2.68 -2.76", "C5 | 1.52 -0.85 -1.41 | 0.04 -0.02 -0.04 | -0.01 0.03 | -2.69 -2.76", "C6 | 0.00 1.84 -1.46 | 0.00 -0.02 0.01 | 0.05 0.03 | -2.75 -2.76", "Si4 | 1.59 -0.91 1.76 | 0.01 0.02 -0.01 | 0.01 0.01 | 2.85 2.84", "Si5 | 0.00 1.88 1.77 | 0.00 -0.01 -0.01 | 0.01 0.01 | 2.86 2.84", "Si6 | -3.09 1.81 1.71 | -0.01 0.01 0.01 | 0.00 0.01 | 2.86 2.88", "Si7 | 3.09 1.81 1.71 | 0.01 0.01 0.01 | 0.00 0.01 | 2.86 2.88"]}, "curves_in_HSE06": {"columns": "x | Q in u½Å | the cell's energy in eV above its own minimum, of Fe_i(+2) | of Fe_i(+1). Brackets mark a point that the curve leaves out, as one charge's electrons are changing their state there or before it, and a dash one that wasn't obtained.", "points": ["-2.56 | -2.79 | 2.612 | 4.440", "-1.90 | -2.08 | 1.411 | 2.958", "-1.27 | -1.38 | 0.610 | 1.802", "-0.63 | -0.69 | 0.146 | 0.928", "0.00 | 0.00 | 0.000 | 0.350", "0.25 | 0.27 | 0.022 | 0.197", "0.50 | 0.55 | 0.088 | 0.088", "0.75 | 0.82 | 0.195 | 0.022", "1.00 | 1.09 | 0.337 | 0.000", "1.63 | 1.78 | (0.761) | 0.140", "2.31 | 2.52 | – | 0.602", "2.99 | 3.26 | – | 1.404", "3.69 | 4.03 | – | 2.608"]}, "host_crystal": {"primitive_cell_Å": ["3.0779 0.0000 0.0000", "-1.5390 2.6655 0.0000", "0.0000 0.0000 10.0772"], "supercell_matrix": [[0, 4, 0], [2, -1, -1], [-5, -2, 0]], "nearest_image_Å": 12.3, "means_over_directions_in_r²SCAN": {"optical_permittivity": 6.64, "static_permittivity": 10.0, "mean_longitudinal_optical_phonon_meV": 121}, "masses_of_one_band_and_valley_in_HSE06": {"electron": {"density_of_states": 0.35, "harmonic_mean": 0.34}, "hole": {"density_of_states": 1.6, "harmonic_mean": 0.68}}}, "notes_on_the_results": {"notes_with_values_in_HSE06_unless_they_name_another_method": ["This Fe_i(+2) lies 0.59 eV above the lowest that was found at that charge, which has a net spin of 0 μB against this one's 2. The level between the two charges' lowest states is at 0.90 eV from the valence band's edge.", "At its own structure Fe_i(+2) has a lower electronic state than the one whose values are given: by 0.32 eV in HSE06 (net spin 0 μB), 0.33 eV in DD-r²SCAN (net spin 0 μB), 0.34 eV in HISS (net spin 0 μB) and 0.41 eV in r²SCAN (net spin 0 μB).", "At the other charge's structure Fe_i(+2) has a lower electronic state than the one whose values are given: by 0.28 eV in HSE06 (net spin 4 μB), 0.31 eV in DD-r²SCAN (net spin 4 μB), 0.30 eV in HISS (net spin 4 μB) and 0.24 eV in r²SCAN (net spin 0 μB).", "One carrier changes the net spin by only 1 μB, so no single capture joins the two charges' lowest states."]}, "run_times": ["HSE06 relaxation and search for lower electronic states in our DFT code, 4 runs (161 atoms): 33 to 160 s each on one H100.", "HSE06 in our DFT code: both charges' relaxations, the points of both curves, and the searches for lower electronic states (161 atoms): 433 s on one H100.", "HSE06 relaxation of the perfect supercell, and band edges in the primitive cell, in our DFT code (160 atoms): 12 s on one H200.", "HSE06 electron–phonon couplings with the band edges in our DFT code (161 atoms): 93 s on one H100.", "DD-r²SCAN in our DFT code: both charges' relaxations, the points of both curves, and the searches for lower electronic states (161 atoms): 641 s on one H100.", "DD-r²SCAN relaxation of the perfect supercell, and band edges in the primitive cell, in our DFT code (160 atoms): 15 s on one H200.", "HISS in our DFT code: both charges' relaxations, the points of both curves, and the searches for lower electronic states (161 atoms): 462 s on one H100.", "HISS relaxation of the perfect supercell, and band edges in the primitive cell, in our DFT code (160 atoms): 33 s on one H200.", "r²SCAN in our DFT code: both charges' relaxations, the points of both curves, and the searches for lower electronic states (161 atoms): 3,644 s on 32 vCPUs (AMD EPYC 9755).", "r²SCAN relaxation of the perfect supercell, and band edges in the primitive cell, in our DFT code (160 atoms): 17 s on 32 vCPUs (AMD EPYC)."]}